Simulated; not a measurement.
{"formula": "YOF", "space_group": "P4/nmm", "property": "electronic permittivity and Born charges", "method": {"name": "HSE06 perturbation theory, with the ions held, on the structure from r²SCAN", "program": "dft", "known_error": "In our tests of HSE06 on 19 crystals without moments, the electronic permittivity was typically 2% from the measured one, and at worst 35% too low."}, "notes": ["The indices and the reflectance, at normal incidence, hold well below the gap and above the vibrations, and the polarisability is by Clausius and Mossotti's relation. A single permittivity is a mean over directions, and the single index and the reflectance follow from the mean electronic permittivity. The principal indices are listed lowest first, and the birefringence is their spread.", "Tensors have x along a and y in the plane of a and b, and a Born tensor is that of the atom at its site's listed position, with a row for each direction of the field.", "The remaining notes are on the crystal's structure and ground state.", "A crystal with this formula and space group has been made, but this one began from another, predicted structure, and needn't have the same arrangement of atoms.", "The gap in r²SCAN is typically 20 to 30% too narrow, by our tests."], "caution": "Some of these results are doubtful; see the notes after them.", "structure": {"origin_choice": 2, "cell": {"a": 3.866, "c": 5.495}, "sites": [["Y", "2c", 0.25, 0.25, 0.1971], ["O", "2a", 0.75, 0.25, 0], ["F", "2c", 0.25, 0.25, 0.5988]], "relaxed_in": "r²SCAN", "starting_structure": "a guess, made by putting other elements into a known structure and scaling its cell"}, "values": {"electronic_permittivity": 3.03, "refractive_index": 1.74, "principal_refractive_indices": [1.685, 1.77, 1.77], "birefringence": 0.084, "reflectance_below_the_gap": 0.073, "electronic_polarisability_Å3_per_formula_unit": 3.96, "electronic_permittivity_tensor": [[3.13, 0, 0], [0, 3.13, 0], [0, 0, 2.84]], "born_charges_e": [{"site": "Y", "mean": 3.57, "tensor": [[3.68, 0, 0], [0, 3.68, 0], [0, 0, 3.35]]}, {"site": "O", "mean": -2.25, "tensor": [[-2.6, 0, 0], [0, -2.6, 0], [0, 0, -1.56]]}, {"site": "F", "mean": -1.32, "tensor": [[-1.08, 0, 0], [0, -1.08, 0], [0, 0, -1.79]]}]}, "measured": ["Measured: refractive index 1.728 (tetragonal, at 589 nm, middle principal value).", "Measured: refractive index 1.682 (tetragonal, at 589 nm, least principal value)."], "ground_state": {"method": "r²SCAN", "program": "dft", "energy_above_hull_meV_per_atom": 114, "magnetic_order": "none"}, "notes_on_the_results": {"notes": ["The structure's stability wasn't tested in HSE06. In r²SCAN a vibration at Γ is imaginary, at 93i cm⁻¹.", "The remaining notes are on the crystal's structure and ground state.", "The crystal lies 114 meV per atom above another structure of this formula, a measured one (COD 2106385) in space group R-3m."]}, "run_times": {"this_property": ["HSE06 single point (6 atoms, 36 k-points): 8 s on 16 vCPUs (AMD EPYC).", "HSE06 DFPT permittivity and Born charges with their ground state (6 atoms, 36 k-points, further k-points of its own for the field's response): 13 s on 16 vCPUs (AMD EPYC).", "Together these used 5.6 vCPU-minutes."]}}